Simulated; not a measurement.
{"formula": "Bi2InS4I", "space_group": "C2/m", "property": "relaxed structure and formation energy", "method": {"name": "r²SCAN+rVV10", "program": "dft", "known_error": "On layered crystals in our tests, it missed measured formation enthalpies by 0.08 eV per atom and volumes by 1.9% on average. Its competing phases and elements may have used any of our builds. Put on one zero, their energies agreed within 0.13 meV per atom in nine of ten, but about one magnetic run in fifty ended in another state."}, "notes": ["The values with spin–orbit coupling rest on a further run, with no atom moved. All the others leave it out. In our tests on four compounds of Pb, formation energies lay 0.12 eV per atom below measured enthalpies on average without the coupling, and 0.03 below with it.", "The hull is built from a list of measured and predicted phases of these elements, in the same method. Most of those were relaxed by a learned potential and then loosely by DFT, which in a few left the potential's cell as it was.", "Without spin–orbit coupling, which lowers free atoms of Tl, Pb, Bi and Po, the cohesive energy is too high.", "A label such as S1 counts that element's sites, in the structure's order.", "Our list of phases has no other structure of this formula, so none was compared.", "Without spin–orbit coupling, the gap in r²SCAN+rVV10 of a compound of Pb, Bi or Po can be far wider than the real one, as it is in PbTe and Bi₂Te₃.", "With spin–orbit coupling a gap in r²SCAN+rVV10 is usually too narrow, so it needn't be nearer the real one than the gap without."], "values": {"formation_energy_eV_per_atom": -0.565, "energy_above_hull_meV_per_atom": 13, "cohesive_energy_eV_per_atom": 3.25, "band_gap_eV": 1.62, "gap_is_direct": false, "least_direct_gap_eV": 1.72, "density_g_per_cm3": 6.18, "volume_Å3_per_atom": 26.46, "magnetic_order": "none", "formation_energy_with_spin_orbit_eV_per_atom": -0.487, "band_gap_with_spin_orbit_eV": 1.25, "least_direct_gap_with_spin_orbit_eV": 1.3, "dimensions_of_bonding": 2, "is_polar": false, "nearest_neighbours_Å": {"In–S": 2.58, "Bi–S": 2.68, "Bi–I": 3.39}, "neighbours": {"Bi": "5 S (1 at 2.68, 2 at 2.69 and 2 at 3.11 Å) and 2 I at 3.39 Å", "In": "6 S (2 at 2.58 and 4 at 2.68 Å) [InS₆ octahedron, angles 85 to 95°]", "S1": "1 In at 2.58 Å and 2 Bi at 2.69 Å", "S2": "2 In at 2.68 Å and 3 Bi (1 at 2.68 and 2 at 3.11 Å)", "I": "4 Bi at 3.39 Å"}, "shortest_distances_of_other_pairs_Å": {"Bi–In": 3.88, "Bi–Bi": 3.94, "In–In": 3.94}, "lowest_mixture_of_other_formulas": [{"formula": "BiInS3", "space_group": "Pnma", "share_of_atoms": 0.625, "formation_energy_eV_per_atom": -0.623, "structure_is_by_analogy": true}, {"formula": "BiSI", "space_group": "Pnma", "share_of_atoms": 0.375, "formation_energy_eV_per_atom": -0.501, "structure_is_from": "the Materials Project"}], "energy_above_that_mixture_meV_per_atom": 13}, "structure": {"cell": {"a": 12.6, "b": 3.937, "c": 9.457, "beta": 115.49}, "sites": [["Bi", "4i", 0.2117, 0, 0.764], ["In", "2a", 0, 0, 0], ["S", "4i", 0.1624, 0, 0.2837], ["S", "4i", 0.3806, 0, 0.0592], ["I", "2d", 0, 0.5, 0.5]], "relaxed_in": "r²SCAN+rVV10", "before_relaxation": {"source": "a calculated one, made by putting other elements into a structure from the Materials Project or the Crystallography Open Database and relaxing it with the learned potential PET-OMat", "space_group": "C2/m", "cell": {"a": 12.781, "b": 4.002, "c": 10.08, "beta": 117.66}, "sites": [["Bi", "4i", 0.2042, 0, 0.7782], ["In", "2a", 0, 0, 0], ["S", "4i", 0.1701, 0, 0.2655], ["S", "4i", 0.383, 0, 0.0625], ["I", "2d", 0, 0.5, 0.5]]}}, "notes_on_the_results": {"notes": ["DFT reaches this structure both by itself and after a learned potential has taken the relaxation's first steps. No distortion of lower symmetry was looked for, except any that an order of spins or orbitals brings, so the crystal may be unstable against one.", "Through its 5 S and 2 I, Bi shares faces with 2 Bi, edges with 3 Bi and 3 In, and corners with 2 Bi and 2 In. Through its 6 S, In shares edges with 6 Bi and 2 In, and corners with 4 Bi.", "The strongest bonds, judged by their lengths, form layers, and the shortest contact between those is Bi–S at 3.11 Å.", "The formation energy is relative to rhombohedral Bi, fcc In, orthorhombic S₈ and solid I₂.", "No moments survive from a start with parallel spins.", "The band gap is indirect, from the zone-boundary point k = (1, 0, −0.5) to a point near k = (0.36, 0, −0.37). The least direct gap lies at a point near k = (0.4, 0, −0.4). Here k is in the reciprocal axes of the conventional cell."]}, "run_times": {"relaxation_and_ground_state": ["r²SCAN+rVV10 single point, 3 runs (8 atoms): from 5 s (30 k-points) to 14 s (48 k-points, spin-polarised) on 4 vCPUs (Intel Xeon 6975P-C), summing to 31 s.", "r²SCAN+rVV10 relaxation, 4 runs (8 atoms): from 11 s (30 k-points, 5 steps) to 24 s (48 k-points, 8 steps) on 4 vCPUs, summing to 69 s.", "r²SCAN+rVV10 single point with band energies, 3 runs (8 atoms, 48 k-points): from 9 s (bands at 48 k-points) to 26 s (bands at 107 k-points) on 4 vCPUs, summing to 46 s.", "r²SCAN+rVV10+SOC single point with band energies, 2 runs (8 atoms, 30 k-points): 15 s (with a search for the band edges over many further k-points) and 16 s (bands at 13 k-points) on 4 vCPUs.", "Together these used 12 vCPU-minutes."]}}